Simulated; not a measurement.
{"formula": "La2RuRh3As4", "space_group": "P-4m2", "property": "surface energy and work function", "of": {"face": "(1 1 2)", "termination": "RhAs, with La2RuRhAs2 at 0.65 Å beneath it as cut"}, "method": {"name": "r²SCAN on a slab", "program": "dft", "known_error": "In our r²SCAN tests, work functions were 0.2 eV too low on average and up to 0.7 (37 faces of 16 crystals), and five elements' mean surface energies within 21% of measurement; compounds' are untested."}, "notes": ["The surface stress is rough: in our test on one face of a metal, it went from 0.8 to 1.9 N/m with the mesh and the thickness.", "The cut breaks 11.2 La–As (3.23 to 3.30 Å), 11.2 La–Rh (3.30 to 3.57 Å), 8.4 Rh–As (2.45 to 2.53 Å), 2.8 La–Ru (3.35 Å), 2.8 Ru–As (2.53 Å) and 2.8 Ru–Rh (3.06 Å) bonds per nm², for the two new faces together.", "The slab is bare and stoichiometric. A learned potential (PET-OMat) chose its cut and starting positions, from which r²SCAN relaxed it. A reconstruction may have been missed, and no other thickness was tried."], "structure": {"cell": {"a": 4.32, "c": 9.921}, "sites": [["La", "2g", 0, 0.5, 0.258], ["Ru", "1a", 0, 0, 0], ["Rh", "1b", 0.5, 0.5, 0], ["Rh", "2g", 0, 0.5, 0.6175], ["As", "1c", 0.5, 0.5, 0.5], ["As", "1d", 0, 0, 0.5], ["As", "2g", 0, 0.5, 0.8681]], "relaxed_in": "r²SCAN", "starting_structure": "a calculated one from the Alexandria database", "slab": {"atoms": 40, "thickness_A": 10.4, "surface_cell": {"a": 6.11, "b": 11.65, "gamma": 90.0}}}, "values": {"surface_energy_J_per_m2": 1.05, "work_function_eV": 3.99, "tensile_surface_stress_averaged_over_directions_N_per_m": 1.8, "outer_atoms_move_out_from_slab_middle_A": {"As": -0.23, "Rh": -0.32}}, "ground_state": {"method": "r²SCAN", "program": "dft", "energy_above_hull_meV_per_atom": 0, "magnetic_order": "none"}, "run_times": {"this_property": ["The learned potential PET-OMat, first guess at the structure, which DFT may not use (10 atoms): 11 s on 4 vCPUs (Intel Xeon).", "The learned potential PET-OMat, screening and relaxations of candidate slabs, 3 runs (at most 112 atoms): from 26 s (1 face) to 4.5 min (13 faces) on 16 vCPUs (AMD EPYC), summing to 6.3 min.", "r²SCAN relaxation in a fixed cell, 4 runs (cell with vacuum): from 48 s (40 atoms, 36 k-points, 5 steps) to 4.8 min (40 atoms, 24 k-points, 9 steps) on 16 vCPUs (Intel Xeon), summing to 8.0 min.", "r²SCAN single point, 8 runs: from 31 s (10 atoms, 1,183 k-points) to 2.0 min (30 atoms, 78 k-points, cell with vacuum) on 16 vCPUs (Intel Xeon), summing to 10 min.", "Together these used 6.5 vCPU-hours.", "These runs were for 4 cuts of its faces together."]}}